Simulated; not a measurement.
{"formula": "Y3Bi", "space_group": "P4_2/n", "property": "orbital make-up of the electronic states", "method": {"name": "r²SCAN+rVV10, with Löwdin's projections of the states", "program": "our DFT code", "known_error": "In our tests on 61 crystals, our DFT code and VASP agreed within 0.05 eV on a centre and 1 point on a share nine times in ten, but another choice of orbitals often changes a share by 10 to 60% of itself, and typically moves a centre by 0.1 eV, or by 0.3 for an early metal's d and 0.7 for a metal's p."}, "notes": ["Our DFT code projects the states on free atoms' orbitals, made orthogonal by Löwdin's method, and our own script averages over energy, so counts and shares are approximate.", "A shell's centre is the mean energy of the middle 80% of its filled states, over all its element's atoms, and its marks are the means around their 10% and 90% points. Its count includes its share of the bonds, so a formally empty shell has one too.", "Energies are from the Fermi level, and states are counted down to −17 eV. A shell may have gaps between its marks, so its centre is a mean and needn't be a level. Weight in a distant band can pull a mark far out, and the centre too.", "Densities of states are of both spins, and are converged to about 5%, except beside narrow peaks and in dips. Those at the Fermi level are averaged over about 0.1 eV, so beside a steep edge they take in its tail.", "The rest of the states lies in shells that aren't named, such as most elements' outer s, or in no orbital, as between the atoms. Most metals' empty p shells aren't projected on, so their neighbours' counts and shares take in part of that weight.", "The d shell of Y is wide enough to take in part of the neighbours' states, so its weight in the filled states and at the Fermi level can be too high.", "These states are calculated without spin–orbit coupling, which would split Bi 6p."], "caution": "The crystal's structure or ground state is in some doubt; see the notes after the results.", "structure": {"origin_choice": 2, "cell": {"a": 12.543, "c": 6.28}, "sites": [["Y", "8g", 0.0353, 0.5709, 0.2342], ["Y", "8g", 0.1045, 0.2208, 0.0373], ["Y", "8g", 0.1426, 0.6657, 0.7147], ["Bi", "8g", 0.0507, 0.2105, 0.5425]], "relaxed_in": "r²SCAN+rVV10", "starting_structure": "a calculated one from the Alexandria database"}, "values": {"filled_shells": {"Y 4d": {"electrons_per_atom": 2.1, "centre_eV": -1.3, "lower_mark_eV": -4.5, "upper_mark_eV": -0.2}, "Bi 6s": {"electrons_per_atom": 1.6, "centre_eV": -11.49, "lower_mark_eV": -11.7, "upper_mark_eV": -10.8}, "Bi 6p": {"electrons_per_atom": 3.8, "centre_eV": -3.19, "lower_mark_eV": -4.3, "upper_mark_eV": -1.8}}, "states_at_the_fermi_level_per_eV_per_atom": 0.75, "mean_states_per_eV_per_atom_in_ranges_from_the_fermi_level": {"−1.5 to 0 eV": 0.92, "−0.3 to 0 eV": 0.79, "0 to 0.3 eV": 0.98, "0 to 1.5 eV": 0.96}, "shares_at_the_fermi_level_percent": {"Y 4d": 86, "Bi 6p": 3, "the rest": 11}, "states_at_the_fermi_level_per_eV_per_atom_of_its_element": {"Y 4d": 0.85, "Bi 6s": 0.009, "Bi 6p": 0.091}}, "ground_state": {"method": "r²SCAN+rVV10", "program": "our DFT code", "energy_above_hull_meV_per_atom": 24, "magnetic_order": "antiferromagnetic", "kind_of_order_is_decided_in_this_method": false}, "notes_on_the_results": {"notes": ["Within 1.5 eV of the Fermi level the density of states, per eV and atom and averaged over about 0.1 eV, is highest (1.44) at −0.50 eV. Within 1.5 eV of the Fermi level it is lowest (0.44) at the lower end of that range.", "The remaining notes are on the crystal's structure and ground state.", "The magnetic order is undecided, since the lowest states are too close to rank with confidence. DFT often gives a metal weak moments that the real one lacks, so this one's may not be real."]}, "run_times": {"this_property": ["Our DFT code, r²SCAN+rVV10 single point with density of states (64 atoms, 4×4×4 k-mesh, 7×7×7 k-mesh for the density of states, spin-polarised): 55 min on 16 vCPUs (Intel Xeon)."]}}